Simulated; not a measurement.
{"formula": "TbMnO3", "space_group": "Pnma", "property": "the optical frequencies, with the atoms that move in each", "method": {"name": "lattice dynamics at Γ, starting from the crystal as relaxed in LAK", "program": "VASP 6.6.1", "run_in": "LAK", "as_run": ["VASP calculated the vibrations at Γ from displacements in LAK, for the relaxed crystal, in its magnetic order."], "in_general": "The harmonic frequencies at the zone centre of the primitive cell are calculated in the ground state's own method and magnetic order, for a metal or an insulator. They leave out the longitudinal shift, anharmonicity and the rest of the zone, so they can't show that a crystal is stable. Against 15 or more crystals' measurements, r²SCAN's and HSE06's highest frequency was typically 2 or 3% off, more if soft. Our DFT code gives the force constants, or VASP the forces on displaced atoms, from which our own scripts take them. The scripts impose the crystal's symmetry and the acoustic sum rule, and find the modes.", "caveats": ["Our PAW files hold the 4f electrons of Tb in the core, as those of a trivalent ion, so its 4f moments and levels are left out unless a method treats that shell by name."]}, "notes": ["VASP calculated the vibrations at Γ from displacements in LAK, for the relaxed crystal, in its magnetic order."], "values": {"lowest_optical_vibration_at_Γ_in_cm⁻¹": 80, "highest_vibration_at_Γ_without_the_longitudinal_shift_in_cm⁻¹": 610}, "structure": {"cell": {"a": 5.879, "b": 7.468, "c": 5.343}, "sites": [["Tb", "4c", 0.0807, 0.25, 0.484], ["Mn", "4a", 0, 0, 0], ["O", "4c", 0.4621, 0.25, 0.6123], ["O", "8d", 0.1729, 0.5536, 0.7041]], "relaxed_in": "LAK", "starting_structure": "a measured one from the Crystallography Open Database"}, "notes_on_the_results": {"notes": ["Optical vibrations at Γ in cm⁻¹, each with the element that has the largest share of its kinetic energy: 80 (83% Tb), 92 (76% Tb), 110 (97% Tb), 110 (98% Tb), 112 (73% Tb), 131 (97% Tb), 135 (95% Tb), 155 (93% Tb), 158 (35% Mn), 160 (99% Tb), 164 (55% Mn), 174 (35% Tb), 175 (78% Mn), 190 (79% Mn), 195 (52% Mn), 214 (65% Mn), 239 (50% O), 255 (64% Mn), 262 (98% O), 262 (53% Mn), 279 (95% O), 283 (48% Mn), 304 (57% O), 311 (99% O), 314 (99% O), 317 (66% O), 320 (90% O), 321 (91% O), 323 (98% O), 326 (97% O), 331 (51% O), 332 (99% O), 344 (99% O), 346 (50% Mn), 356 (67% O), 367 (98% O), 378 (85% O), 393 (75% Mn), 438 (100% O), 450 (100% O), 454 (100% O), 460 (85% O), 476 (100% O), 490 (96% O), 496 (100% O), 508 (66% O), 517 (76% O), 518 (99% O), 519 (73% O), 521 (100% O), 548 (86% O), 554 (91% O), 556 (75% O), 563 (77% O), 577 (100% O), 582 (100% O), 610 (98% O). In a polar crystal these are the transverse frequencies.", "Each element's frequency in cm⁻¹, if one of its atoms moved in every primitive cell, all in step, with the other atoms held, as a root mean square over sites and directions: Tb 143, Mn 307 and O 421. The root mean square of all the frequencies at Γ, with the three acoustic ones as zero, is 359 cm⁻¹."]}, "run_times": {"this_calculation": ["VASP, LAK forces in one displaced cell for Γ phonons, 20 runs (20 atoms, 160 k-points, spin-polarised): 14 to 39 min each on 16 vCPUs, summing to 8.7 h."]}}